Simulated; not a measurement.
{"formula": "Na3SbS4", "space_group": "P-42_1c", "property": "lattice thermal conductivity", "of": {"temperature_K": 300}, "method": {"name": "the phonons' Boltzmann equation with three-phonon, four-phonon and isotope scattering, and wave-like tunnelling between branches, on forces from r²SCAN", "program": "The DFT code, phono3py 4.13 and FourPhonon 1.3, with our own scripts for the force constants", "known_error": "In our tests near 300 K, some in PBEsol, crystals that were too anharmonic for this method or had imaginary modes came out at 0.3 to 4 times the measured value."}, "notes": ["An element's sites are numbered in the order in which the structure lists them.", "Wavevectors q are in the reciprocal axes of the conventional cell.", "The values leave out spin–orbit coupling.", "The remaining notes are on the crystal's structure and ground state.", "The gap in r²SCAN is typically 20 to 30% too narrow, by our tests."], "caution": "Some of these results are doubtful; see the notes after them.", "structure": {"cell": {"a": 7.133, "c": 7.34}, "sites": [["Na", "2a", 0, 0, 0], ["Na", "4d", 0, 0.5, 0.0783], ["Sb", "2b", 0, 0, 0.5], ["S", "8e", 0.1702, 0.2104, 0.3191]], "relaxed_in": "r²SCAN", "starting_structure": "a measured one from the Crystallography Open Database"}, "values": {"conductivity_W_per_m_K": null}, "ground_state": {"method": "r²SCAN", "program": "dft", "energy_above_hull_meV_per_atom": 0, "magnetic_order": "none"}, "notes_on_the_results": {"notes": ["The conductivity isn't settled, since at 300 K the calculated widths of its phonons are on average 19.3% of their frequencies, counting none as over 100%, and we trust this perturbation theory only up to 8%. Without four-phonon scattering, whose calculated rates are unsure once they are so high, the mean width would be 11.7%. The fitted force constants give no imaginary phonon.", "The solution itself came to 0.39 W/(m K), as a mean over directions. That and the figures below may be far off, and count as no values. In our tests, crystals that were too anharmonic mostly came out at 0.4 to 0.9 times their measured conductivities, but CuI at 4 times. The force constants were fitted to the forces in 86 randomly displaced supercells, with Born charges found by perturbation theory with r²SCAN.", "By direction, the solution came to 0.42 W/(m K) in the plane of a and b, and 0.35 along c.", "The heat capacity is 1.65 MJ/(m³ K). In displacements as large as classical thermal motion's, the cubic forces are 22% of the harmonic ones. The strongest bonds set that figure, which says little of a loosely held atom. Over all the modes, most of which carry little heat, the phonons' widths are on average 19.3% of their frequencies, and would be 11.7% without four-phonon scattering. Four-phonon collisions make 42% of the scattering of those that carry the heat.", "Half of the heat is carried by phonons below 61 cm⁻¹, and nine tenths below 208, in a spectrum that reaches 402 and whose widest gap runs from 237 to 363. Half is carried by free paths of over 0.44 nm, in modes that hold 8.3% of the heat capacity. Half is carried by phonons that are faster than 1.3 km/s, and half by those that live longer than 0.39 ps. These medians follow whichever modes still carry the heat, so more scattering can raise them.", "By frequency, in steps of 50 cm⁻¹ from zero, the shares of the heat are 41, 28, 11, 8, 6, 0, 0 and 6%. By branch, counted from the lowest at each wavevector, the first 6 carry 9, 15, 15, 7, 5 and 2%, and the other 42 together 47%.", "These are the 8 modes with the largest shares of the heat on this mesh of 567 wavevectors, each with its number of equivalent wavevectors, its frequency, speed and lifetime, and their joint share: branch 2 at q = (1/9, 0, 0), ×4, 10 cm⁻¹, 1.9 km/s, 11 ps, 4.7%; branch 3 at q = (1/9, 0, 0), ×4, 20 cm⁻¹, 3.7 km/s, 1.6 ps, 2.6%; branch 3 at q = (1/3, 2/9, 1/7), ×16, 45 cm⁻¹, 1.9 km/s, 1.1 ps, 1.2%; branch 1 at q = (1/9, 0, 0), ×4, 8 cm⁻¹, 1.8 km/s, 3.1 ps, 1.2%; branch 2 at q = (2/9, 1/9, 0), ×8, 26 cm⁻¹, 2.3 km/s, 1.2 ps, 1.2%; branch 3 at q = (0, 0, 1/7), ×2, 23 cm⁻¹, 3.4 km/s, 1.2 ps, 1.1%; branch 3 at q = (4/9, 1/9, 1/7), ×16, 44 cm⁻¹, 1.7 km/s, 1.1 ps, 1.0%; branch 2 at q = (1/9, 0, 1/7), ×8, 16 cm⁻¹, 1.9 km/s, 1.0 ps, 0.9%. The modes nearest Γ also stand for the longer waves that the mesh misses, so their shares, and those of the lowest frequencies, depend on the mesh. The four-phonon rates are sampled at random, so the lifetime and share of a mode that is scattered mostly that way can be far off.", "It would be 33% higher without four-phonon scattering, 1% higher with one isotope of each element, and the same by relaxation times, which treat every collision as resisting the flow. Tunnelling between modes gives 73% of it, or 0.29 W/(m K), which is left out of the shares of the heat above. In grains of 100 nm, whose walls scatter every phonon, it is 0.39 W/(m K), or 100% as much. That includes 0.29 W/(m K) of tunnelling, which was calculated again with the walls' scattering added to the modes' widths. Of the heat in those grains, tunnelling aside, half is carried below 63 cm⁻¹ and nine tenths below 209, and the lowest three branches carry 38%. With tunnelling, the conductivity within such a grain is 0.41 W/(m K) along a, 0.41 along b and 0.35 along c. Tunnelling isn't calculated again for the mean values without four-phonon scattering and with one isotope of each element, but is held at 0.29 W/(m K).", "By the fitted force constants, the lowest optical mode at Γ is 26 cm⁻¹, moving the atoms mostly perpendicular to c, with 58% of its kinetic energy on Na (45% on Na1 and 13% on Na2) and 38% on S; and the lowest mode of the waves that double the cell, at Z, is 27 cm⁻¹, moving the atoms mostly perpendicular to c, with 59% of its kinetic energy on Na (37% on Na1 and 22% on Na2), 31% on S and 11% on Sb. Under 40 cm⁻¹ the fit can be off by tens of cm⁻¹, and can hide a weak instability. A mode can be low because its atoms are heavy, so these shares needn't show which atom is held most loosely.", "At 300 K its phonons are strongly damped. Heat then also shifts their frequencies, which is left out, and can change the value by a third or more.", "A separate calculation of its harmonic spectrum, by frozen waves, found no imaginary mode at its own wavevectors."]}, "run_times": {"this_property": ["Drawing of randomly displaced supercells: 2 s on 4 vCPUs (AMD EPYC).", "r²SCAN single point, 90 runs: from 5 s (48 atoms, 2×2×2 k-mesh) to 36 s (64 atoms, 4 k-points) on 16 vCPUs, summing to 20 min.", "r²SCAN DFPT permittivity and Born charges with their ground state (16 atoms, 48 k-points, further k-points of its own for the field's response): 15 s on 16 vCPUs (AMD EPYC).", "phono3py and FourPhonon, phonon Boltzmann transport with three-phonon scattering and randomly sampled four-phonon processes, after a fit of force constants to given forces (16 atoms, 567 three-phonon q-points): 4.2 min on 16 vCPUs (Intel Xeon).", "Together these used 6.5 vCPU-hours."]}}